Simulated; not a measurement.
{"formula": "SrZr4(AsO4)6", "space_group": "R-3", "property": "point defect", "of": {"defect": "N on O's site", "site": ["O", "18f", 0.0131, 0.1811, 0.0862]}, "method": {"name": "r²SCAN supercell at one k-point, searched from several starting structures in PBEsol, corrected for its size, and set against HSE06's band edges", "program": "VASP 6.6.1, with our DFT code for the band edges and the permittivity, and pydefect 0.10.1 for the correction", "known_error": "Twenty-four acceptors' levels were 0.26 eV from measured ones on average, and mostly too deep; formation energies were 0.5 eV off for Schottky and Frenkel pairs, nearly all in halides, and a like calculation of neutral oxygen vacancies was 0.8 eV off."}, "notes": ["N₂ and O₂ are taken as no richer than at 1000 K and 1 bar, and all else is at 0 K.", "Each charge's spin was chosen at a k-point that splits degenerate levels, and in PBEsol unless another came close there, so a higher one may be the true one. Only the nearest neighbours are listed, so longer bonds may be left out. HSE06 often makes so wide a gap too narrow, by a few tenths of an eV or, in the widest, by over 2 eV, so levels may lie further from one edge or both than is given, and one just inside the true gap may be missed. The edges' error also passes into the formation energies of charged states, and of those with a shallow or localised carrier.", "The remaining notes are on the crystal's structure and ground state.", "The gap in r²SCAN is typically 20 to 30% too narrow, by our tests."], "caution": "Some of these results are doubtful; see the notes after them.", "values": {"host_band_gap_eV": 6.4, "stable_charges": [1, 0, -1], "transition_levels": [{"charges": "+1/0", "above_valence_band_eV": 1.57, "below_conduction_band_eV": 4.83}, {"charges": "0/-1", "above_valence_band_eV": 2.8, "below_conduction_band_eV": 3.6}], "formation_energy_with_fermi_level_at_valence_band_top_eV": {"+1": 2.56, "0": 4.13, "-1": 6.93}, "formation_energy_with_fermi_level_in_mid_gap_eV": 3.73, "growth_for_these_energies": {"favours_the_defect": "most", "chemical_potentials_from_elements_at_0_K_eV": {"N": -1.03, "O": -1.64}, "in_equilibrium_with": ["N₂ gas at 1000 K and 1 bar", "solid SrAs₂O₆ from the Materials Project", "solid As₂O₃ from the Materials Project", "solid ZrO₂ from the Materials Project"]}, "unpaired_electrons": {"+1": 2, "0": 1, "-1": 0}, "capture_of_a_carrier": {"charge_before": 0, "captures": "electron", "zero_phonon_line_eV": 3.61, "relaxation_energy_eV": 1.46, "mean_phonon_energy_meV": 63, "huang_rhys_factor": 23.0, "classical_barrier_to_nonradiative_capture_eV": 0.79, "emission_peak_if_radiative_eV": 2.15, "emission_width_at_300_K_eV": 0.78}}, "structure": {"cell": {"a": 8.992, "c": 24.056}, "sites": [["Sr", "3a", 0, 0, 0], ["Zr", "6c", 0, 0, 0.1469], ["Zr", "6c", 0, 0, 0.3561], ["As", "18f", 0.0073, 0.287, 0.7477], ["O", "18f", 0.0131, 0.1811, 0.0862], ["O", "18f", 0.0019, 0.8111, 0.192], ["O", "18f", 0.0727, 0.2191, 0.4016], ["O", "18f", 0.0805, 0.216, 0.696]], "relaxed_in": "r²SCAN", "starting_structure": "a calculated one from the Materials Project"}, "ground_state": {"method": "r²SCAN", "program": "our DFT code", "energy_above_hull_meV_per_atom": 0, "magnetic_order": "none"}, "notes_on_the_results": {"notes": ["Charges from +1 to −1 were calculated, in a supercell of 105 atoms whose images lie 9.6 Å apart. There, at one mean-value k-point, away from Γ, VASP relaxed 13 defect structures with PBEsol, and then, with r²SCAN, the best at each charge that the defect held. A relaxation stops, often at its first step in the second functional, once it is predicted to gain under 4 meV more in the first or 8 meV in the second, and that gain is counted. One that runs out of steps may have up to 50 meV left. The size correction (after Kumagai and Oba) uses a static permittivity of 9.4 to 12.5 by axis. Of three sites it is on the one that is lowest at a charge of −1, by 0.00 and 0.19 eV in PBEsol. Its other charges were started only there, and on another site its levels may differ. Of the four sites that O has, only three were calculated.", "Aligned by the mean electrostatic potential, HSE06's valence-band top lies 0.81 eV below r²SCAN's, and its conduction-band bottom 0.44 eV above r²SCAN's, whose gap is 5.15 eV with the supercell's settings. Unless it is said below, a deep level stays put while those edges move, so its depth changes by that edge's shift.", "At a charge of −1, it has 1 As at 1.69 Å, 1 Zr at 2.05 Å and 1 Sr at 2.52 Å, where O had 1 As at 1.69 Å, 1 Zr at 2.15 Å and 1 Sr at 2.60 Å. At a charge of 0, with one unpaired electron and 82% of the atoms' spin on one N, it has 1 As at 1.77 Å, 1 Zr at 2.25 Å and 1 Sr at 2.65 Å, where O had 1 As at 1.69 Å, 1 Zr at 2.15 Å and 1 Sr at 2.60 Å. At a charge of +1, with two unpaired electrons and 82% of the atoms' spin on one N, it has 1 As at 1.85 Å and 1 Zr at 2.37 Å, where O had 1 As at 1.69 Å and 1 Zr at 2.15 Å, and lies 0.3 Å off the site.", "At a charge of 0 the defect can capture an electron from the conduction-band bottom, which frees 3.61 eV. The atoms then move, by 3.7 amu^½ Å in mass-weighted distance, and give 1.46 eV to phonons, so the emission peaks at 2.15 eV. Of that relaxation, 0.37 eV is the correction for the cell's size, mostly for the ions' polarisation beyond it. The motion and its forces are only those within the cell. By the forces that set off that motion, the phonons' mean energy is 63 meV, and so the Huang–Rhys factor is 23. That makes the band 0.71 eV wide at half its height in the cold, and 0.78 eV at 300 K. The two states' parabolas cross 0.79 eV up, which is the classical barrier to capture without light. Any error in HSE06's gap passes into these energies. Stiff modes rule the phonons' mean energy, so the Huang–Rhys factor is a lower bound. The electron is taken from its band's edge, though by this method it first traps itself in this crystal, by 1.47 eV, which would lower the zero-phonon line by as much. In our tests in GaN, this method's emission peaks were 0.15 to 0.9 eV too low."]}, "run_times": {"this_property": ["Our DFT code, r²SCAN single point (35 atoms, 16 k-points): 10 s on 4 vCPUs (AMD EPYC).", "Our DFT code, HSE06 single point with band energies (35 atoms, 16 k-points, bands at 2 k-points): 2.6 min on 16 vCPUs (AMD EPYC).", "Our DFT code, r²SCAN single point with band energies (35 atoms, 50 k-points, bands at 4 k-points): 12 s on 16 vCPUs (AMD EPYC).", "Our DFT code, r²SCAN DFPT Γ-point phonons, permittivity and Born charges with their ground state (35 atoms, 16 k-points, further k-points of its own for the field's response): 83 s on 16 vCPUs (AMD EPYC).", "pydefect, finite-size charge corrections, 14 runs: 2 to 3 s each on 4 vCPUs (AMD EPYC), summing to 38 s.", "Its runs, timed or not, include those on the perfect crystal, and any on an element, but not those behind its hull of competing phases."]}}